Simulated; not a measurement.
{"step": "CH3N(CH2)CH3* → CH3N(CH2)CH2* + H*", "face": "η₂-CuAl(001)", "about": "Part of a network of reactions for the thermal atomic layer deposition of CuAl on itself. The slab was cut from the crystal at rev-vdW-DF2's lattice (a = 12.064, b = 4.085, c = 6.914 Å), and is 11.3 Å thick, with its lowest 70% of atoms held and Al and Cu outermost. That cell is monoclinic, with β = 124.9°. In rev-vdW-DF2 it had the lowest surface energy of 43 endings of 6 low-index faces that aren't polar, each in its smallest cell, at chemical potentials midway between those of the film's equilibria with its two neighbouring solids. In rev-vdW-DF2's tests of this slab with Cl, CO and an adatom, a finer k-mesh than the energies' moved an energy of adsorption by up to 0.02 eV (1.6%), a wider cell (where the site was the same) by 0.01 eV (1.1%), and more held layers by 0.05 eV (3.6%), where the percentages are of those energies' mean size. The film is taken to be this form of the crystal, though it may grow in another, or be amorphous.", "method": "Plane-wave PAW DFT in our DFT code. rev-vdW-DF2 made the structures and vibrations, from starts that learned potentials proposed, and r²SCAN+rVV10, optB88-vdW and RPBE are single points on those structures. optB88-vdW is close kin to rev-vdW-DF2, so their agreement shows little, and RPBE has no dispersion, so it binds large fragments too weakly. A star marks what is adsorbed. Each fragment is alone in its cell on a clean face, where a film that grows is crowded and rough. Energies are electronic, with no zero-point energy unless they say so. The slab is Al60Cu55, with its lowest 80 atoms held, in a cell of 1.23 nm² by 27.5 Å, with a dipole correction. Its k-mesh is 2×2 shifted for structures and 3×3 shifted for energies, which are extrapolated from a Gaussian smearing of 0.2 eV. Each energy had a search for lower electronic states. rev-vdW-DF2's also tested for a magnet, and the other methods have spin only where it found one. Wavenumbers are with the slab held still, so by the reduced mass the stretch of a bond to one of its atoms is too low, by up to about half where that atom is much the lighter. Reactants and products are each at their lowest found, and apart, from runs that aren't among those timed here. Atoms count as bonded within 1.22 times the sum of their covalent radii plus 0.1 Å, and hollows of different stacking aren't told apart.", "search": "The learned potential PET-MAD began 18 scans and 40 guesses with the bonds half made, and refined the lowest, which it also tried at 24 other places. Another learned potential climbed from 32 copies of the lowest tops. DFT tried 2 of the lowest paths, and a lower one may exist. Moves between sites and conformers are taken to be faster than the step. One calculator jumped between all these structures, which is the likely cause of any warning on its trajectory's energy.", "known_errors": ["Against 15 barriers of small molecules on Ru, Rh, Ir and NiAl, derived from measurements (three are those of functionals that match molecular beams, one of them RPBE), the mean absolute error was 0.41 eV (46% of the mean size) in rev-vdW-DF2, 0.50 (55%) in r²SCAN+rVV10, 0.35 (39%) in optB88-vdW and 0.16 (18%) in RPBE. On average rev-vdW-DF2 put the 7 from the gas 0.56 eV (77%) too low, the 5 splittings on the surface 0.29 eV (31%) too low and the 3 recombinations 0.28 eV (22%) too high. In rev-vdW-DF2, 29 differences between them of over 0.2 eV (0.87 on average) were 58% off, and 86% had the right sign. So rev-vdW-DF2 missed our pass mark (0.2 eV and 25%, with differences under 50% off and 85% right in sign). RPBE met it. Trends between faces are barely tested. No measured case had a halogen, a precursor or a large ligand, or was on Mo or a silicide.", "A random 162 steps were searched again on PET-MAD alone, about three times as hard and from another seed. In rev-vdW-DF2 its top was over 0.1 eV lower (about 14% of a typical barrier) in 24, and that much higher in 11. Only 10 of the lower ones were converged saddles that lead to the products, and those were at most 0.5 eV lower.", "As a test of the program alone, VASP made r²SCAN+rVV10 single points on the same structures for 1099 steps of smaller fragments without spin. Its barriers differed from our DFT code's by a mean 0.004 eV (0.6% of their mean size), and by at most 0.03."], "outcome": "The top is a saddle that was converged on DFT's forces, with a negative curvature along its mode. DFT relaxations from its two sides gave the structures before and after it. Those could stop at 0.05 eV/Å, so either may be a shelf and no true minimum.", "top_above_the_reactants_eV": {"rev-vdW-DF2": 1.44, "r²SCAN+rVV10": 1.49, "optB88-vdW": 1.49, "RPBE": 1.55, "range": "0.11 eV, 7% of their mean size (0.05 eV without RPBE)"}, "reaction_energy_eV": {"rev-vdW-DF2": 0.01, "r²SCAN+rVV10": 0.1, "optB88-vdW": -0.1, "RPBE": 0.1, "range": "0.20 eV, of values near zero (0.20 eV without RPBE)", "signs": "differ"}, "rates": {"about": "By transition-state theory, at kT/h over the highest in free energy of the top and the two sides, with no tunnelling, diffusion or count of equivalent paths. Where two fragments meet, a constant is per site, and is to be multiplied by both coverages. The adsorbate's atoms vibrate harmonically on a rigid slab, with imaginary modes and those under 50 cm⁻¹ raised to that, which understates the entropy of what is loosely bound.", "°C": [200, 300, 400], "forward": {"rev-vdW-DF2_zero_point_change_to_the_top_eV": -0.2, "rev-vdW-DF2_prefactor_over_the_top_at_300_°C_per_s": "3.0e+12", "log10_rate_constant_per_s": {"rev-vdW-DF2": [-0.8, 1.6, 3.3], "r²SCAN+rVV10": [-1.3, 1.1, 2.9], "optB88-vdW": [-1.3, 1.1, 2.9], "RPBE": [-2.0, 0.6, 2.4], "range": [1.2, 1.0, 0.9], "range_without_RPBE": [0.5, 0.5, 0.4]}}, "backward": {"rev-vdW-DF2_zero_point_change_to_the_top_eV": -0.04, "rev-vdW-DF2_prefactor_over_the_top_at_300_°C_per_s": "7.0e+12", "log10_rate_constant_per_s": {"rev-vdW-DF2": [-1.9, 0.7, 2.5], "r²SCAN+rVV10": [-1.5, 1.0, 2.8], "optB88-vdW": [-3.6, -0.7, 1.3], "RPBE": [-2.2, 0.5, 2.3], "range": [2.1, 1.7, 1.5], "range_without_RPBE": [2.1, 1.7, 1.5]}}}, "in_rev-vdW-DF2": {"apart": {"CH3N(CH2)CH3*": "C to 1 Al; N to 1 Al", "CH3N(CH2)CH2*": "C to 1 Al (×2); N to 1 Al", "H*": "H to 1 Al"}, "along_the_path": {"before": {"eV_against_the_top_on_the_structures_mesh": -1.43, "parting_C5–H7_Å": 1.1, "bonded": "C to 1 Al; N to 1 Al"}, "top": {"eV_against_the_top_on_the_structures_mesh": 0.0, "parting_C5–H7_Å": 1.54, "bonded": "C to 1 Al (×2); N to 1 Al; H to 1 Al and 1 Cu"}, "after": {"eV_against_the_top_on_the_structures_mesh": -1.09, "parting_C5–H7_Å": 2.69, "bonded": "C to 1 Al (×2); N to 1 Al; H to 1 Cu"}}, "at_the_top": {"bonds_to_the_slab_Å": {"C1–Al(s)": [2.05], "N4–Al(s)": [2.1], "C5–Al(s)": [2.32], "H7–Al(s)": [1.79], "H7–Cu(s)": [1.82]}, "own_bonds_Å": {"C1–N4": 1.52, "N4–C5": 1.49, "N4–C9": 1.49}, "bader_charge_e": -1.34, "bader_charges_e": {"C1": -0.34, "N4": -1.11, "C5": -0.1, "C9": 0.27}, "work_function_eV": {"clean": 4.09, "with_it": 3.58}, "d_band_centre_of_the_bonded_atoms_when_clean_eV": -3.45, "largest_move_of_a_slab_atom_Å": 0.39, "wavenumbers_cm-1": "1287i 134 156 182 232 272 288 341 425 491 573 626 657 758 815 919 987 1071 1091 1118 1158 1208 1244 1334 1385 1397 1419 1432 1437 2892 2901 2922 2959 2969 2999 3014", "structure_Å": "C1 0.00 0.00 1.97; H2 -0.28 1.05 2.16; H3 -0.29 -0.59 2.87; N4 1.52 -0.03 1.90; C5 2.03 -1.42 2.03; H6 1.61 -1.90 2.94; H7 1.02 -2.13 1.10; H8 3.13 -1.38 2.13; C9 2.08 0.79 3.01; H10 1.72 1.83 2.91; H11 1.76 0.38 3.98; H12 3.18 0.79 2.94; Al(s) -0.97 -0.61 0.27; Al(s) 2.13 0.84 0.09; Al(s) 2.40 -2.67 0.10; Cu(s) -0.07 -2.94 -0.11"}}, "run_times": ["a search for a fragment's poses with the learned potential PET-MAD (127 atoms): 682 s on 16 vCPUs (AMD EPYC).", "a search for a step's saddles with the learned potential PET-MAD (127 atoms): 1,031 s on 16 vCPUs (AMD EPYC).", "rev-vdW-DF2 search for a saddle and its ends in our DFT code, with the learned potential PET-MAD choosing the steps (127 atoms): 742 s on 16 vCPUs (AMD EPYC).", "rev-vdW-DF2 relaxation of a slab in our DFT code (115 atoms): 109 s on 16 vCPUs (Intel Xeon).", "rev-vdW-DF2 single point on a slab in our DFT code, with a search for lower electronic states, 3 runs (115 to 127 atoms): 61 to 696 s each on 16 vCPUs (AMD EPYC, Intel Xeon).", "r²SCAN+rVV10 single point on a slab in our DFT code, with a search for lower electronic states, 2 runs (115 to 127 atoms): 171 to 393 s each on 16 vCPUs (AMD EPYC, Intel Xeon).", "optB88-vdW single point on a slab in our DFT code, with a search for lower electronic states, 2 runs (115 to 127 atoms): 125 to 266 s each on 16 vCPUs (Intel Xeon).", "RPBE single point on a slab in our DFT code, with a search for lower electronic states, 2 runs (115 to 127 atoms): 43 to 127 s each on 16 vCPUs (AMD EPYC, Intel Xeon).", "searches for saddles and their ends with a learned potential, and not DFT (127 atoms): 26 s on one shared H100.", "rev-vdW-DF2 force constants of an adsorbate by finite differences in our DFT code, 2 runs (127 atoms): 782 to 923 s each on 16 vCPUs (AMD EPYC)."]}